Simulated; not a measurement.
{"formula": "TiPdCu2Zn", "space_group": "P2_1/m", "property": "plasma frequency and Fermi velocity", "method": {"name": "r²SCAN", "program": "The DFT code and BoltzTraP2 26.3.1", "known_error": "In our tests on 28 metals, its plasma frequencies missed the measured ones by 13% in the median and were mostly too high, most of all in the magnets Fe and FeSn, at 1.7 and 2.6 times the measured."}, "notes": ["BoltzTraP2 interpolated the bands from 1098 irreducible k-points. The sums over the Fermi surface are at 300 K, without spin–orbit coupling. The plasma frequency is Drude's, unscreened. All electrons are taken to have one mean free path λ, which isn't calculated. Correlations that make electrons heavier are left out.", "These are the figures of the magnetic order that is given, and can change much with that order."], "caution": "The crystal's structure or ground state is in some doubt; see the notes after the results.", "values": {"plasma_frequency_eV": 3.06, "rms_fermi_velocity_1e5_m_per_s": 3.07, "resistivity_times_mean_free_path_1e-16_ohm_m2": 18.2, "lowest_plasma_frequency_eV": 2.35, "highest_plasma_frequency_eV": 3.85, "resistivity_times_mean_free_path_along_best_axis_1e-16_ohm_m2": 12.2, "resistivity_times_mean_free_path_along_worst_axis_1e-16_ohm_m2": 28.1, "spin_polarisation_of_current_percent": 3}, "structure": {"cell": {"a": 5.786, "b": 3.84, "c": 6.068, "beta": 92.71}, "sites": [["Ti", "2e", 0.2375, 0.25, 0.2663], ["Pd", "2e", 0.0523, 0.25, 0.8426], ["Cu", "2e", 0.4571, 0.25, 0.6511], ["Cu", "2e", 0.8344, 0.25, 0.4464], ["Zn", "2e", 0.6494, 0.25, 0.0523]], "relaxed_in": "r²SCAN", "starting_structure": "a calculated one from the Alexandria database"}, "ground_state": {"method": "r²SCAN", "program": "dft", "energy_above_hull_meV_per_atom": 65, "magnetic_order": "ferromagnetic", "kind_of_order_is_decided_in_this_method": false}, "notes_on_the_results": {"notes": ["The plasma frequency is 3.85 eV along b, 2.79 at 12° from [10−1] and 2.35 at 9° from [101], with a root mean square of 3.06.", "The resistivity times λ is 12.2 × 10⁻¹⁶ Ω m² along b, 21.1 at 4° from [10−1] and 28.1 at 7° from [101], with a harmonic mean of 18.2.", "The mean plasma frequency is 2.20 eV for the majority spin and 2.13 eV for the minority spin, which add in squares. In these sums the two spins have 0.37 and 0.14 states per eV and atom, with root-mean-square velocities of 2.60 and 4.05 × 10⁵ m/s. With one relaxation time, the current's spin polarisation is 3%, in favour of the majority spin.", "The remaining notes are on the crystal's structure and ground state.", "The magnetic order is undecided, since the lowest states are too close to rank with confidence. DFT often gives a metal weak moments that the real one lacks, so this one's may not be real."]}, "run_times": {"this_property": ["r²SCAN single point with band energies, 7 runs (10 atoms, 648 k-points, spin-polarised): from 26 s (bands at 155 k-points) to 50 s (bands at 320 k-points) on 16 vCPUs (AMD EPYC), summing to 4.0 min.", "BoltzTraP2, band interpolation and Boltzmann transport, 3 runs (10 atoms, 15 bands): from 5 s (155 irreducible k-points) to 11 s (1,098 irreducible k-points) on 4 vCPUs (AMD EPYC), summing to 23 s.", "Together these used 65 vCPU-minutes."]}}